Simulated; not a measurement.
{"formula": "InGaTe3", "space_group": "Cc", "property": "band gap", "method": {"name": "HSE06, without phonons or spin–orbit coupling, but for the values that name the coupling", "program": "dft", "known_error": "In our tests on 150 semiconductors to which it gave 1 to 4 eV, HSE06 missed the measured gap by 0.3 eV on average, and was up to about 1 eV too narrow in ionic ones."}, "notes": ["HSE06's band edges were sought on its k-mesh, at points where the ground state's bands lie at or near their edges, and where its own levels pointed to a narrower gap. So a place that symmetry doesn't fix is usually taken from those bands, and is only rough.", "The change that spin–orbit coupling makes to the gap is from HSE06 made self-consistent with it.", "In our tests on 16 gaps under 4 eV, HSE06 with the coupling was 0.2 eV narrower than measured on average, and it can be 1 eV narrower in an ionic crystal.", "Coordinates of k are in the reciprocal axes of the conventional cell."], "values": {"band_gap_eV": 1.37, "gap_type": "indirect", "valence_top_at": "Γ", "conduction_bottom_at": "near k = (0.33, 1, −0.33)", "least_direct_gap_eV": 1.43, "least_direct_gap_at": "Γ", "band_gap_with_spin_orbit_eV": 1.17, "least_direct_gap_with_spin_orbit_eV": 1.22}, "structure": {"cell": {"a": 7.439, "b": 12.891, "c": 7.454, "beta": 110.14}, "sites": [["In", "4a", 0, 0.0895, 0], ["Ga", "4a", 0.0264, 0.2515, 0.5003], ["Te", "4a", 0.1097, 0.4162, 0.3521], ["Te", "4a", 0.1444, 0.2715, 0.8813], ["Te", "4a", 0.18, 0.085, 0.4014]], "relaxed_in": "r²SCAN+rVV10", "starting_structure": "a calculated one, made by putting other elements into a structure from the Materials Project or the Crystallography Open Database and relaxing it with the learned potential PET-OMat"}, "ground_state": {"method": "r²SCAN+rVV10", "program": "dft", "energy_above_hull_meV_per_atom": 3, "band_gap_eV": 0.96, "band_gap_with_spin_orbit_eV": 0.8, "magnetic_order": "none"}, "run_times": {"this_property": ["HSE06 single point with band energies, 2 runs (10 atoms): 38 s (18 k-points, bands at 1 k-point) and 1.8 min (60 k-points, bands at 5 k-points) on 16 vCPUs (Intel Xeon).", "HSE06+SOC single point with band energies (10 atoms, 18 k-points, bands at 1 k-point): 89 s on 32 vCPUs (AMD EPYC).", "Together these used 87 vCPU-minutes."]}}